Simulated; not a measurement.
{"formula": "ScIn2", "space_group": "I4_1/amd", "property": "relaxed structure and formation energy", "method": {"name": "r²SCAN", "program": "dft", "known_error": "On alloys and other crystals with few anions or none in our tests, it missed measured formation enthalpies by 0.05 eV per atom and volumes by 1.5% on average. Its competing phases and elements may have used any of our builds. Put on one zero, their energies agreed within 0.13 meV per atom in nine of ten, but about one magnetic run in fifty ended in another state."}, "notes": ["A learned potential took the relaxation's first steps, and DFT finished it. No distortion of lower symmetry was looked for, except any that an order of spins or orbitals brings, so the crystal may be unstable against one.", "The hull is built from a list of measured and predicted phases of these elements, in the same method. Most of those were relaxed by a learned potential and then loosely by DFT, which in a few left the potential's cell as it was.", "In our tests the cohesive energies of 22 transition metals missed by 0.4 eV per atom on average, and a compound carries its elements' errors in proportion.", "The states at the Fermi level are averaged over about 0.1 eV.", "A label such as In1 counts that element's sites, in the structure's order.", "The formation energy is relative to hcp Sc (ferromagnetic in r²SCAN, unlike the real metal; the moments lower that metal by about 40 meV per Sc atom) and tetragonal In."], "values": {"formation_energy_eV_per_atom": -0.46, "energy_above_hull_meV_per_atom": 7, "cohesive_energy_eV_per_atom": 3.4, "band_gap_eV": 0.0, "states_at_fermi_level_per_eV_per_atom": 0.56, "unenhanced_sommerfeld_coefficient_mJ_per_K2_per_mol_of_atoms": 1.32, "density_g_per_cm3": 6.72, "volume_Å3_per_atom": 22.62, "magnetic_order": "none", "dimensions_of_bonding": 3, "is_polar": false, "nearest_neighbours_Å": {"In–In": 3.01, "Sc–In": 3.06}, "neighbours": {"Sc": "10 In at 3.06 to 3.21 Å and 2 Sc at 3.42 Å [cuboctahedron]", "In1": "4 Sc (2 at 3.06 and 2 at 3.13 Å) and 8 In (4 at 3.13, 2 at 3.27 and 2 at 3.33 Å) [cuboctahedron]", "In2": "6 In (2 at 3.01, 2 at 3.27 and 2 at 3.33 Å) and 6 Sc (4 at 3.14 and 2 at 3.21 Å) [cuboctahedron]"}, "lowest_mixture_of_other_formulas": [{"formula": "Sc3In7", "space_group": "C2/m", "share_of_atoms": 0.833, "formation_energy_eV_per_atom": -0.429, "structure_is_from": "Alexandria"}, {"formula": "ScIn", "space_group": "P4/mmm", "share_of_atoms": 0.167, "formation_energy_eV_per_atom": -0.556, "structure_is_from": "the Materials Project"}], "energy_above_that_mixture_meV_per_atom": -10}, "structure": {"origin_choice": 2, "cell": {"a": 4.423, "c": 27.747}, "sites": [["Sc", "8e", 0, 0.25, 0.2971], ["In", "8e", 0, 0.25, 0.1234], ["In", "8e", 0, 0.25, 0.7867]], "relaxed_in": "r²SCAN", "before_relaxation": {"source": "a calculated one from the Alexandria database", "space_group": "I4_1/amd", "origin_choice": 2, "cell": {"a": 4.466, "c": 27.658}, "sites": [["Sc", "8e", 0, 0.25, 0.2966], ["In", "8e", 0, 0.25, 0.1239], ["In", "8e", 0, 0.25, 0.7868]]}}, "notes_on_the_results": {"notes": ["The crystal lies 7 meV per atom above another structure of this formula, one from the Materials Project in space group Cmmm. That structure has a formation energy of −0.467 eV per atom and 22.6 Å³ per atom, and is listed with 6 atoms in its primitive cell. On its own mesh of k-points, that structure's gap is zero in r²SCAN.", "No lower state came from starting with parallel or opposed spins."]}, "run_times": {"relaxation_and_ground_state": ["The learned potential PET-MAD, first guess at the structure, which DFT may not use (12 atoms): 14 s on 4 vCPUs (AMD EPYC).", "r²SCAN single point, 9 runs (12 atoms): from 11 s (128 k-points, light settings) to 30 s (128 k-points, spin-polarised, light settings) on 4 vCPUs (AMD EPYC), summing to 3.0 min.", "r²SCAN single point, 2 runs (24 atoms, 64 k-points, spin-polarised, light settings): 15 to 16 s each on 16 vCPUs (AMD EPYC).", "r²SCAN relaxation, 2 runs (12 atoms, 4 steps): 8 s (144 k-points) and 12 s (324 k-points) on 16 vCPUs (AMD EPYC).", "r²SCAN single point with band energies (12 atoms, 243 k-points, bands at 127 k-points): 11 s on 16 vCPUs (AMD EPYC).", "Together these used 30 vCPU-minutes."]}}